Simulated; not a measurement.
{"formula": "Na2ScGaI6", "space_group": "R3", "property": "relaxed structure and formation energy", "method": {"name": "r²SCAN+rVV10", "program": "our DFT code"}, "notes": ["A learned potential took the relaxation's first steps, and DFT finished it. No distortion of lower symmetry was looked for, except any that an order of spins or orbitals brings, so the crystal may be unstable against one.", "The values with spin–orbit coupling rest on a further run, with no atom moved. All the others leave it out. In our tests on six compounds, our DFT code and VASP differed by 0.01 eV per atom on average in the coupling's effect on the formation energy.", "The hull is built from a list of measured and predicted phases of these elements, in the same method. Most of those were relaxed by a learned potential and then loosely by DFT, which in a few left the potential's cell as it was.", "In our tests the cohesive energies of 22 transition metals missed by 0.4 eV per atom on average, and a compound carries its elements' errors in proportion.", "A label such as Na1 counts that element's sites, in the structure's order.", "Our list of phases has no other structure of this formula, so none was compared.", "The gap of a halide in r²SCAN+rVV10 is typically 25 to 35% too narrow, by our tests."], "values": {"formation_energy_eV_per_atom": -1.181, "energy_above_hull_meV_per_atom": 64, "cohesive_energy_eV_per_atom": 3.0, "band_gap_eV": 2.0, "gap_is_direct": false, "least_direct_gap_eV": 2.11, "density_g_per_cm3": 4.18, "volume_Å3_per_atom": 36.63, "magnetic_order": "none", "formation_energy_with_spin_orbit_eV_per_atom": -1.166, "band_gap_with_spin_orbit_eV": 1.93, "least_direct_gap_with_spin_orbit_eV": 2.03, "dimensions_of_bonding": 3, "is_polar": true, "nearest_neighbours_Å": {"Sc–I": 2.88, "Na–I": 3.12, "Ga–I": 3.15}, "neighbours": {"Na1": "6 I (3 at 3.12 and 3 at 3.18 Å) [NaI₆ octahedron, angles 80 to 98°]", "Na2": "6 I (3 at 3.13 and 3 at 3.23 Å) [NaI₆ octahedron, angles 78 to 100°]", "Sc": "6 I (3 at 2.88 and 3 at 2.92 Å) [ScI₆ octahedron]", "Ga": "6 I (3 at 3.15 and 3 at 3.34 Å) [GaI₆ octahedron, angles 85 to 96°]", "I1": "1 Sc at 2.88 Å, 2 Na at 3.13 and 3.18 Å and 1 Ga at 3.34 Å", "I2": "1 Sc at 2.92 Å, 2 Na at 3.12 and 3.23 Å and 1 Ga at 3.15 Å"}, "shortest_distances_of_other_pairs_Å": {"Na–Ga": 3.91, "Na–Sc": 3.98}, "lowest_mixture_of_other_formulas": [{"formula": "ScI3", "space_group": "R-3", "share_of_atoms": 0.4, "formation_energy_eV_per_atom": -1.437, "structure_is_by_analogy": true}, {"formula": "NaI", "space_group": "Fm-3m", "share_of_atoms": 0.3, "formation_energy_eV_per_atom": -1.472, "structure_is_from": "the Materials Project"}, {"formula": "NaGaI3", "space_group": "P2_1/m", "share_of_atoms": 0.25, "formation_energy_eV_per_atom": -0.915, "structure_is_by_analogy": true}, {"formula": "Ga", "share_of_atoms": 0.05}], "energy_above_that_mixture_meV_per_atom": 64}, "structure": {"cell": {"a": 7.739, "c": 21.189}, "sites": [["Na", "3a", 0, 0, 0], ["Na", "3a", 0, 0, 0.4884], ["Sc", "3a", 0, 0, 0.6762], ["Ga", "3a", 0, 0, 0.1844], ["I", "9b", 0.0186, 0.3662, 0.4193], ["I", "9b", 0.0316, 0.6673, 0.2602]], "relaxed_in": "r²SCAN+rVV10", "before_relaxation": {"source": "a calculated one from the Alexandria database", "space_group": "R3", "cell": {"a": 7.937, "c": 21.436}, "sites": [["Na", "3a", 0, 0, 0], ["Na", "3a", 0, 0, 0.4882], ["Sc", "3a", 0, 0, 0.6799], ["Ga", "3a", 0, 0, 0.1887], ["I", "9b", 0.0194, 0.3747, 0.4222], ["I", "9b", 0.0405, 0.6708, 0.264]]}}, "notes_on_the_results": {"notes": ["Through its 6 I, Na1 shares a face with 1 Ga, edges with 3 Sc, and corners with 6 Na (Na–I–Na 123 to 134°) and 3 Ga. Through its 6 I, Na2 shares a face with 1 Sc, edges with 3 Ga, and corners with 6 Na (Na–I–Na 123 to 134°) and 3 Sc. Through its 6 I, Sc shares a face with 1 Na, edges with 3 Na, and corners with 3 Na and 6 Ga. Through its 6 I, Ga shares a face with 1 Na, edges with 3 Na, and corners with 3 Na and 6 Sc.", "The formation energy is relative to bcc Na, hcp Sc (ferromagnetic in r²SCAN+rVV10, unlike the real metal; the moments lower that metal by about 40 meV per Sc atom), α-Ga and solid I₂.", "No moments survive from a start with parallel spins.", "The band gap is indirect, from a point near k = (0, 0, 0.75) to the zone-boundary point k = (0.5, 0, 0.5). The least direct gap lies at a point near k = (0.34, −0.05, 0.28). Here k is in the reciprocal axes of the conventional cell."], "on_the_method": {"known_error": "On compounds with a large volume per atom in our tests, it missed measured formation enthalpies by 0.06 eV per atom and volumes by 1.7% on average. Its competing phases and elements may have used any of our builds. Put on one zero, their energies agreed within 0.13 meV per atom in nine of ten, but about one magnetic run in fifty ended in another state."}}, "run_times": {"relaxation_and_ground_state": ["The learned potential PET-MAD, first guess at the structure, which DFT may not use (10 atoms): 12 s on 4 vCPUs (AMD EPYC).", "Our DFT code, r²SCAN+rVV10 single point, 2 runs (10 atoms): 12 s (16 k-points) and 21 s (3×3×3 k-mesh, spin-polarised) on 4 vCPUs (Intel Xeon).", "Our DFT code, r²SCAN+rVV10 relaxation (10 atoms, 3×3×3 k-mesh, 7 steps): 31 s on 4 vCPUs (Intel Xeon).", "Our DFT code, r²SCAN+rVV10 relaxation (10 atoms, 100 k-points, 2 steps): 11 s on 16 vCPUs (Intel Xeon).", "Our DFT code, r²SCAN+rVV10 single point with band energies, 3 runs (10 atoms, 3×3×3 k-mesh): from 13 s (bands at 54 k-points) to 16 s (bands at 70 k-points) on 16 vCPUs (Intel Xeon), summing to 44 s.", "Our DFT code, r²SCAN+rVV10+SOC single point with band energies (10 atoms, 16 k-points, bands at 11 k-points): 12 s on 16 vCPUs (Intel Xeon).", "Together these used 23 vCPU-minutes."]}}